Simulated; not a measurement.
{"material": "amorphous SiO₂/largely crystalline HfO₂ with an oxide layer of 50% Sc and 50% V", "family": "dipole layers between amorphous silica and largely crystalline hafnia", "design": {"dopant": "Sc", "codopant": "V", "share": 50}, "added_cations_1e14_per_cm2": {"Sc": 3.63, "V": 3.63}, "method": "Learned potentials made this structure. NEP89 quenched the two films, and PET-MAD relaxed them, and then, with every mass set to 25 u, melted the middle of the stack at 5000 K, held it at 3200 K for 4.5 ps, cooled it to 1400 K in 9 ps and then to 100 K, and relaxed it. r²SCAN at 500 eV (PAW, Γ point, dipole correction) then relaxed it for up to 12 steps, towards 0.12 eV/Å. Atoms tagged 0 stayed where the potentials put them, and those tagged 2 moved as one body. The undoped stacks' and crystalline oxides' values were calculated beforehand in the DFT code, with the same PAW files. A threshold shift is the vacuum step of a blank, which is the same stack with a layer of HfO₂, less this stack's.", "check_against_measurements": "This method missed its check: for six elements, differences between mean shifts were 0.32 V off, where 0.25 was allowed and predicting no change gives 0.44. That supports a large change's direction, and not its size. The other quantities are unchecked. Measured with Sc alone, in other stacks: −0.05 V for a whole film of its oxide, with fixed charge taken out (Adachi et al., ECS Transactions 11(4), 157, 2007). No measured shift was compared for V.", "limits": "There is no silicon channel, gate metal or fixed charge, and the layer was put at the interface by hand. The potentials have no explicit long-range electrostatics. PET-MAD's energies favour large dipoles more than r²SCAN's do, so it probably exaggerates differences between layers. The slab's free faces can set its gap. The melt's height is fixed by an assumed volume for each oxide, which the added thickness mostly repeats.", "note": "This is one small glass. Its step scatters from glass to glass by 0.6 to 1.2 V, depending on the layer, so only the mean of many is a prediction. A state's shares are as the DFT code divides it among the atoms, and another division would give other shares.", "zero_of_the_shifts": "The blank only adds HfO₂ to HfO₂, which should shift nothing, yet its vacuum step lies 0.26 ± 0.05 V from that of the stack with no layer, for an unknown cause. So the zero of these shifts is unsure by about that much, and those from the blank were mostly more negative than the measured ones. This layer's mean shift is negative from the blank and positive from the stack with no layer, so the calculation doesn't show which way it moves a threshold.", "threshold_shift_of_all_cells_V": {"mean": -0.174, "standard_error": 0.071, "cells": 126, "mean_from_the_stack_with_no_layer": 0.092}, "r2SCAN": {"vacuum_step_hafnia_less_silica_eV": -0.345, "slab_gap_eV": 1.242, "highest_filled_state_shares": {"O": 0.95, "Si": 0.0, "Hf": 0.05, "Sc": 0.01, "V": 0.0}, "lowest_empty_state_shares": {"O": 0.21, "Si": 0.0, "Hf": 0.03, "Sc": 0.0, "V": 0.76}, "threshold_shift_V": -1.658, "largest_force_left_eV_per_angstrom": 0.089, "dopants": {"Sc": {"effective_coordination_number": 4.53, "oxygen_bond_angstrom": 2.089, "share_of_its_oxygens_on_Si": 0.41, "share_of_its_oxygens_on_Hf": 0.65}, "V": {"effective_coordination_number": 4.06, "oxygen_bond_angstrom": 1.757, "share_of_its_oxygens_on_Si": 0.12, "share_of_its_oxygens_on_Hf": 0.71}}, "Si_O_Si_bridges": 41, "oxygens_on_one_Si": 14, "O_O_bonds": 0}, "structure_from_the_learned_potentials": {"cell_angstrom": [10.5, 10.5, 30.0], "elements": "O O Si O Si Si Si O O O O Si O O O O O O O Si O Si O Si O Si Si O O Si O Si O O O O O Si O O Si O Si Si O O Si O O O O Si Si O O O Si O Si O O O O O O O O Si O Si Si O Hf O O Hf O Hf O O Hf O Hf O O O O O Hf Hf O O Hf O O O O Hf O O Hf O O O O O O O Hf Hf O O O O Hf O Hf O Hf Hf O O Hf Hf Hf O O Hf O O Hf O Hf O O O O Hf O Hf O O O O O Sc O O Sc O Sc O O O V O O O O O V O V O V O Sc O", "tags": "011100011011011010010101011011011011110001000101111110110001100010011101221111111222212112211211212112111122122121222221122211212222211122112121111111111111111111111111", "positions_angstrom": [[1.367, 3.552, 9.271], [0.286, 4.368, 11.377], [6.664, 5.188, 9.825], [5.772, 6.275, 10.698], [2.68, 0.043, 7.476], [1.785, 3.06, 7.775], [7.221, 2.867, 6.16], [3.917, 6.453, 12.919], [8.927, 9.161, 11.193], [1.906, 1.447, 7.708], [6.441, 9.963, 11.653], [4.957, 7.186, 11.793], [5.672, 4.278, 8.863], [0.166, 4.939, 15.417], [2.564, 4.456, 14.071], [3.459, 10.0, 8.822], [2.763, 1.891, 14.178], [0.466, 3.497, 6.85], [2.461, 7.602, 8.802], [10.149, 0.876, 14.651], [6.526, 1.433, 5.759], [6.182, 5.703, 16.844], [8.234, 2.994, 7.512], [7.743, 10.136, 10.711], [9.153, 5.465, 6.782], [2.626, 5.496, 12.846], [8.306, 1.75, 12.459], [6.089, 9.77, 6.993], [8.207, 1.191, 10.947], [5.723, 0.23, 12.868], [8.081, 5.749, 9.1], [10.457, 8.682, 11.0], [1.05, 0.119, 14.484], [5.876, 3.805, 6.373], [0.354, 8.231, 14.883], [10.48, 7.064, 10.824], [4.657, 3.212, 13.05], [1.701, 3.761, 10.835], [10.291, 7.312, 8.095], [7.688, 7.738, 7.57], [4.943, 3.433, 7.683], [9.442, 0.903, 13.207], [8.811, 6.591, 7.903], [9.366, 3.856, 6.63], [3.839, 0.305, 6.328], [3.944, 8.17, 10.936], [5.399, 0.698, 6.725], [2.761, 4.905, 11.314], [8.99, 5.836, 12.531], [7.71, 5.361, 16.481], [5.499, 7.039, 16.17], [10.48, 5.877, 11.915], [7.913, 4.635, 12.464], [5.242, 8.067, 8.783], [7.262, 4.286, 11.026], [2.331, 2.446, 11.588], [3.756, 8.474, 9.354], [8.5, 3.417, 5.24], [6.584, 8.789, 8.16], [4.297, 0.791, 12.332], [6.14, 3.518, 18.782], [1.533, 9.385, 7.179], [3.312, 3.668, 7.473], [7.314, 9.8, 9.209], [5.54, 10.107, 14.359], [0.505, 9.265, 9.572], [5.182, 1.82, 7.915], [1.316, 9.119, 13.863], [8.721, 3.254, 12.759], [3.476, 2.151, 12.733], [1.046, 8.33, 8.358], [0.817, 9.082, 12.314], [8.396, 9.584, 23.225], [4.898, 0.519, 24.753], [7.664, 0.645, 17.682], [3.205, 7.959, 20.661], [1.725, 4.028, 20.985], [4.607, 8.034, 17.889], [10.316, 8.812, 19.52], [5.033, 6.87, 20.781], [8.617, 10.28, 19.2], [10.144, 5.451, 22.944], [1.392, 4.332, 23.229], [3.146, 0.196, 22.941], [3.145, 5.443, 22.935], [7.978, 6.641, 20.422], [10.146, 0.201, 22.933], [4.919, 9.515, 21.084], [1.798, 3.3, 15.485], [6.646, 6.919, 24.326], [1.394, 0.518, 24.754], [6.859, 4.824, 13.655], [1.908, 5.312, 19.302], [1.392, 2.96, 24.704], [7.025, 0.786, 20.177], [2.284, 1.54, 20.238], [4.891, 2.961, 24.708], [5.932, 3.352, 14.577], [3.144, 2.917, 22.747], [4.682, 1.716, 21.016], [6.365, 4.899, 20.169], [8.393, 5.771, 24.76], [9.483, 3.395, 18.019], [1.551, 6.804, 20.771], [2.657, 6.833, 15.524], [4.751, 4.209, 21.132], [10.145, 8.174, 22.747], [6.645, 8.172, 22.743], [6.606, 8.076, 20.653], [10.146, 6.921, 24.332], [4.895, 5.77, 24.749], [8.314, 9.229, 21.023], [10.146, 2.925, 22.746], [7.704, 2.625, 15.445], [3.146, 6.916, 24.322], [3.145, 8.169, 22.738], [10.147, 1.668, 24.327], [6.647, 0.2, 22.936], [6.646, 1.666, 24.331], [4.674, 2.769, 17.702], [0.502, 7.286, 17.21], [8.397, 0.518, 24.753], [1.395, 9.583, 23.225], [3.146, 1.666, 24.332], [9.974, 7.263, 20.678], [1.892, 4.852, 17.17], [8.395, 8.213, 24.699], [9.047, 3.915, 16.26], [4.895, 8.211, 24.697], [8.397, 2.96, 24.701], [4.895, 4.328, 23.228], [6.646, 5.447, 22.937], [8.396, 4.335, 23.231], [8.868, 8.803, 17.447], [0.783, 10.002, 17.332], [2.851, 2.146, 16.716], [1.398, 8.211, 24.698], [4.897, 9.582, 23.225], [3.318, 3.64, 19.099], [1.331, 10.293, 19.456], [1.398, 5.77, 24.755], [10.387, 5.419, 19.61], [6.64, 2.921, 22.75], [6.125, 8.905, 18.86], [9.192, 10.416, 15.541], [9.691, 3.427, 19.975], [5.274, 1.747, 15.873], [5.933, 6.097, 18.399], [4.562, 8.039, 14.562], [5.282, 4.385, 16.265], [3.629, 0.445, 15.493], [10.488, 2.341, 15.303], [1.191, 6.275, 12.932], [6.807, 1.507, 13.191], [1.272, 6.225, 16.159], [1.696, 9.449, 21.168], [4.796, 0.951, 18.515], [8.135, 4.083, 20.911], [2.915, 9.095, 14.021], [3.254, 6.729, 18.82], [5.385, 0.526, 20.091], [4.154, 9.258, 16.409], [10.224, 8.992, 16.532], [10.094, 1.03, 19.603], [3.154, 2.884, 20.756], [3.102, 9.217, 19.023], [7.159, 0.675, 15.929], [5.79, 7.874, 12.96]]}, "structure_after_r2SCAN": {"cell_angstrom": [10.5, 10.5, 30.0], "elements": "O O Si O Si Si Si O O O O Si O O O O O O O Si O Si O Si O Si Si O O Si O Si O O O O O Si O O Si O Si Si O O Si O O O O Si Si O O O Si O Si O O O O O O O O Si O Si Si O Hf O O Hf O Hf O O Hf O Hf O O O O O Hf Hf O O Hf O O O O Hf O O Hf O O O O O O O Hf Hf O O O O Hf O Hf O Hf Hf O O Hf Hf Hf O O Hf O O Hf O Hf O O O O Hf O Hf O O O O O Sc O O Sc O Sc O O O V O O O O O V O V O V O Sc O", "tags": "011100011011011010010101011011011011110001000101111110110001100010011101221111111222212112211211212112111122122121222221122211212222211122112121111111111111111111111111", "positions_angstrom": [[1.367, 3.552, 9.271], [0.251, 4.321, 11.377], [6.676, 5.166, 9.824], [5.754, 6.233, 10.672], [2.68, 0.043, 7.476], [1.785, 3.06, 7.775], [7.221, 2.867, 6.16], [3.881, 6.381, 12.89], [8.898, 9.1, 11.164], [1.906, 1.447, 7.708], [6.414, 9.874, 11.615], [4.93, 7.117, 11.771], [5.672, 4.278, 8.863], [0.013, 4.719, 15.269], [2.49, 4.377, 14.065], [3.459, 10.0, 8.822], [2.611, 1.738, 14.034], [0.466, 3.497, 6.85], [2.461, 7.602, 8.802], [10.015, 0.673, 14.634], [6.526, 1.433, 5.759], [6.014, 5.464, 16.773], [8.234, 2.994, 7.512], [7.726, 10.095, 10.711], [9.153, 5.465, 6.782], [2.591, 5.414, 12.845], [8.235, 1.672, 12.458], [6.089, 9.77, 6.993], [8.168, 1.15, 10.931], [5.643, 0.138, 12.792], [8.081, 5.749, 9.1], [10.425, 8.631, 10.97], [0.935, -0.066, 14.512], [5.876, 3.805, 6.373], [0.232, 8.025, 14.75], [10.427, 7.009, 10.81], [4.549, 3.089, 12.988], [1.661, 3.712, 10.833], [10.291, 7.312, 8.095], [7.688, 7.738, 7.57], [4.943, 3.433, 7.683], [9.34, 0.768, 13.178], [8.811, 6.591, 7.903], [9.366, 3.856, 6.63], [3.839, 0.305, 6.328], [3.932, 8.132, 10.929], [5.399, 0.698, 6.725], [2.734, 4.831, 11.315], [8.956, 5.762, 12.553], [7.546, 5.107, 16.441], [5.358, 6.795, 16.065], [10.436, 5.829, 11.916], [7.881, 4.556, 12.475], [5.242, 8.067, 8.783], [7.279, 4.248, 11.003], [2.265, 2.354, 11.497], [3.756, 8.474, 9.354], [8.5, 3.417, 5.24], [6.584, 8.789, 8.16], [4.222, 0.67, 12.222], [5.958, 3.213, 18.659], [1.533, 9.385, 7.179], [3.312, 3.668, 7.473], [7.314, 9.8, 9.209], [5.446, 9.991, 14.26], [0.505, 9.265, 9.572], [5.182, 1.82, 7.915], [1.228, 8.965, 13.827], [8.682, 3.165, 12.759], [3.393, 2.019, 12.641], [1.046, 8.33, 8.358], [0.784, 9.03, 12.268], [8.112, 9.16, 23.052], [4.614, 0.096, 24.58], [7.455, 0.327, 17.573], [2.941, 7.584, 20.497], [1.408, 3.606, 20.804], [4.325, 7.752, 17.734], [10.044, 8.457, 19.364], [4.763, 6.471, 20.672], [8.375, 9.924, 19.081], [9.859, 5.028, 22.771], [1.107, 3.909, 23.056], [2.862, -0.228, 22.768], [2.86, 5.019, 22.762], [7.7, 6.239, 20.287], [9.862, -0.223, 22.76], [4.637, 9.117, 20.915], [1.652, 3.1, 15.366], [6.361, 6.495, 24.153], [1.109, 0.094, 24.581], [6.783, 4.684, 13.625], [1.646, 4.961, 19.164], [1.107, 2.536, 24.531], [6.747, 0.376, 20.053], [2.066, 1.183, 20.02], [4.606, 2.538, 24.535], [5.83, 3.193, 14.521], [2.859, 2.494, 22.574], [4.405, 1.287, 20.877], [6.151, 4.546, 20.077], [8.108, 5.348, 24.587], [9.373, 3.064, 17.92], [1.284, 6.436, 20.626], [2.554, 6.722, 15.553], [4.46, 3.78, 20.952], [9.86, 7.751, 22.574], [6.36, 7.749, 22.57], [6.325, 7.68, 20.486], [9.861, 6.498, 24.159], [4.611, 5.346, 24.576], [8.045, 8.808, 20.858], [9.862, 2.501, 22.573], [7.575, 2.416, 15.391], [2.861, 6.493, 24.149], [2.861, 7.745, 22.566], [9.862, 1.244, 24.154], [6.362, -0.224, 22.763], [6.362, 1.242, 24.158], [4.483, 2.503, 17.591], [0.265, 6.989, 17.053], [8.112, 0.094, 24.58], [1.11, 9.159, 23.052], [2.861, 1.242, 24.159], [9.701, 6.893, 20.516], [1.724, 4.594, 17.014], [8.11, 7.79, 24.526], [8.922, 3.69, 16.21], [4.61, 7.787, 24.524], [8.113, 2.536, 24.528], [4.61, 3.905, 23.056], [6.362, 5.024, 22.764], [8.111, 3.911, 23.058], [8.634, 8.495, 17.269], [0.562, 9.699, 17.224], [2.666, 1.896, 16.567], [1.113, 7.788, 24.525], [4.612, 9.159, 23.052], [3.067, 3.313, 18.939], [1.078, 9.958, 19.328], [1.113, 5.347, 24.582], [10.131, 5.082, 19.453], [6.356, 2.497, 22.577], [5.826, 8.594, 18.726], [9.028, 10.186, 15.449], [9.524, 3.046, 19.914], [5.115, 1.573, 15.75], [5.718, 5.812, 18.324], [4.504, 7.908, 14.508], [5.1, 4.172, 16.186], [3.463, 0.253, 15.377], [10.343, 2.128, 15.282], [1.171, 6.228, 12.905], [6.705, 1.433, 13.12], [1.137, 6.003, 16.019], [1.43, 9.065, 20.998], [4.589, 0.655, 18.329], [7.916, 3.696, 20.782], [2.826, 8.967, 13.975], [3.003, 6.388, 18.695], [5.111, 0.128, 19.903], [4.074, 9.082, 16.282], [10.009, 8.716, 16.395], [9.836, 0.682, 19.512], [2.937, 2.521, 20.596], [2.847, 8.887, 18.847], [6.979, 0.464, 15.818], [5.78, 7.778, 12.931]]}, "run_times": ["melt and quench of 2 cells with the learned potential PET-MAD, 64 runs (168 atoms): 1,994 to 5,073 s each on 4 vCPUs (AMD EPYC, Intel Xeon).", "r²SCAN relaxation, 128 runs (168 atoms): 128 to 999 s each on 16 vCPUs (AMD EPYC, Intel Xeon).", "HSE06 single point, 4 runs (168 atoms): 721 to 1,553 s each on 16 vCPUs (AMD EPYC, Intel Xeon)."]}